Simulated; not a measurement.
{"material": "amorphous SiO₂/largely crystalline HfO₂ with an oxide layer of 50% Ga and 50% In, at 10.9×10¹⁴ cations/cm²", "family": "thinner and thicker dipole layers between amorphous silica and largely crystalline hafnia", "design": {"dopant": "In", "codopant": "Ga", "share": 50, "cations": 12}, "added_cations_1e14_per_cm2": {"Ga": 5.44, "In": 5.44}, "method": "Learned potentials made this structure. NEP89 quenched the two films, and PET-MAD relaxed them, and then, with every mass set to 25 u, melted the middle of the stack at 5000 K, held it at 3200 K for 4.5 ps, cooled it to 1400 K in 9 ps and then to 100 K, and relaxed it. r²SCAN at 500 eV (PAW, Γ point, dipole correction) then relaxed it for up to 12 steps, towards 0.12 eV/Å. Atoms tagged 0 stayed where the potentials put them, and those tagged 2 moved as one body. The undoped stacks' and crystalline oxides' values were calculated beforehand in the DFT code, with the same PAW files. A threshold shift is the vacuum step of a blank, which is the same stack with a layer of HfO₂, less this stack's. The blank's layer has as many cations as this one. What HSE06 adds to the blank is taken from a blank with eight. No cell was tested for whether bonds still join the silica to the hafnia.", "check_against_measurements": "At this dose the method failed its check. With La, Al and Y, mean shifts from the blank were 0.37 V off, where predicting no shift gives 0.29, though the three came out in the measured order. From the stack with no layer, which wasn't the check's zero, they were 0.20 V off. The measured values were interpolated or scaled from other doses, and the other elements and quantities are unchecked at this one. No measured shift was compared for Ga. No measured shift was compared for In.", "limits": "There is no silicon channel, gate metal or fixed charge, and the layer was put at the interface by hand. The potentials have no explicit long-range electrostatics. PET-MAD's energies favour large dipoles more than r²SCAN's do, so it probably exaggerates differences between layers. The slab's free faces can set its gap. The melt's height is fixed by an assumed volume for each oxide, which the added thickness mostly repeats.", "note": "This is one small glass. Its step scatters from glass to glass by 0.6 to 1.2 V, depending on the layer, so only the mean of many is a prediction. A state's shares are as the DFT code divides it among the atoms, and another division would give other shares.", "zero_of_the_shifts": "The blank only adds HfO₂ to HfO₂, which should shift nothing, yet its vacuum step lies 0.41 ± 0.05 V from that of the stack with no layer, for an unknown cause. So the zero of these shifts is unsure by about that much, and those from the blank were mostly more negative than the measured ones. This layer's mean shift is negative from the blank and positive from the stack with no layer, so the calculation doesn't show which way it moves a threshold.", "threshold_shift_of_all_cells_V": {"mean": -0.045, "standard_error": 0.074, "cells": 126, "mean_from_the_stack_with_no_layer": 0.359}, "r2SCAN": {"vacuum_step_hafnia_less_silica_eV": -0.648, "slab_gap_eV": 2.55, "highest_filled_state_shares": {"O": 0.94, "Si": 0.0, "Hf": 0.06, "Ga": 0.0, "In": 0.0}, "lowest_empty_state_shares": {"O": 0.56, "Si": 0.02, "Hf": 0.03, "Ga": 0.1, "In": 0.29}, "threshold_shift_V": -1.439, "largest_force_left_eV_per_angstrom": 0.072, "dopants": {"Ga": {"effective_coordination_number": 3.99, "oxygen_bond_angstrom": 1.866, "share_of_its_oxygens_on_Si": 0.29, "share_of_its_oxygens_on_Hf": 0.43}, "In": {"effective_coordination_number": 4.62, "oxygen_bond_angstrom": 2.107, "share_of_its_oxygens_on_Si": 0.29, "share_of_its_oxygens_on_Hf": 0.48}}, "Si_O_Si_bridges": 43, "oxygens_on_one_Si": 10, "O_O_bonds": 0}, "structure_from_the_learned_potentials": {"cell_angstrom": [10.5, 10.5, 30.0], "elements": "O O Si O Si O O O O O Si Si O O O O O O O Si O O Si O O O O O Si O O O O Si O Si O Si O O Si O O O Si O O O Si O Si Si Si Si Si O O O O O O O O O Si Si Si Si O Si O Si O O O Hf O O O O O O O Hf Hf O O O O O Hf Hf O O O O O O Hf Hf O O Hf O Hf O O Hf Hf O Hf Hf O O Hf O Hf O O Hf O O O O O O Hf O Hf O O Hf O O O Hf O Hf Hf O O Hf Hf O O Ga O O Ga O Ga O O In In Ga In O O O O O O O O O In O O O Ga In In Ga", "tags": "111011001000011111000100110010101011101010011011010000000011000001111111212212121112222111212211112111111221122112221222212122221122111211222112111111111111111111111111111111", "positions_angstrom": [[2.034, 4.105, 12.362], [10.374, 4.717, 9.742], [1.237, 0.679, 9.37], [2.556, 7.418, 8.753], [1.726, 1.041, 12.383], [8.134, 1.671, 13.662], [2.048, 0.667, 7.926], [3.734, 3.728, 5.992], [1.324, 9.628, 9.83], [0.396, 8.59, 7.708], [4.088, 7.032, 8.402], [5.14, 9.681, 6.873], [4.251, 5.845, 7.315], [3.287, 1.508, 12.92], [4.028, 3.11, 10.92], [7.833, 4.032, 12.428], [0.22, 7.301, 9.91], [2.35, 4.747, 9.611], [7.866, 5.01, 7.603], [4.957, 4.532, 6.676], [5.914, 10.472, 8.075], [8.236, 10.444, 9.355], [1.022, 4.642, 8.566], [4.654, 8.32, 7.612], [8.269, 1.926, 10.984], [6.255, 8.884, 10.134], [7.579, 8.41, 7.904], [7.849, 2.363, 8.342], [7.56, 2.424, 12.365], [9.134, 9.117, 5.831], [0.623, 1.876, 13.2], [1.551, 3.405, 7.654], [7.012, 4.295, 9.967], [1.189, 8.236, 9.056], [8.395, 6.704, 14.866], [10.172, 6.053, 10.747], [4.669, 8.222, 11.963], [7.139, 3.821, 8.422], [0.309, 6.191, 12.219], [9.204, 5.132, 5.46], [2.965, 4.347, 11.068], [6.347, 9.361, 5.798], [3.873, 10.435, 6.2], [3.579, 5.802, 11.707], [5.607, 9.509, 11.469], [7.524, 7.031, 5.717], [6.18, 6.0, 11.883], [1.802, 1.366, 10.766], [2.306, 0.413, 6.342], [4.72, 0.345, 11.103], [7.704, 5.474, 6.054], [7.001, 9.549, 8.898], [0.225, 5.644, 5.848], [2.143, 3.384, 6.112], [7.676, 8.526, 6.278], [5.615, 3.677, 7.893], [6.231, 4.824, 5.648], [2.024, 1.841, 5.608], [4.918, 6.658, 9.71], [10.284, 1.412, 9.179], [0.423, 7.21, 5.392], [0.58, 5.734, 7.441], [1.295, 9.807, 5.676], [1.266, 4.502, 5.283], [0.193, 8.676, 6.116], [4.868, 6.725, 11.319], [7.41, 5.123, 11.297], [8.679, 1.478, 9.479], [8.578, 6.162, 10.953], [4.503, 1.812, 11.799], [6.825, 9.816, 12.433], [7.074, 6.854, 15.782], [9.201, 6.808, 22.882], [3.885, 2.868, 20.125], [7.452, 9.561, 24.656], [5.704, 8.272, 24.276], [4.008, 5.327, 21.035], [2.206, 4.289, 22.693], [7.449, 8.256, 20.457], [3.955, 1.878, 24.715], [8.225, 0.078, 15.801], [6.908, 2.717, 16.165], [3.86, 5.04, 17.09], [9.208, 3.03, 24.28], [0.453, 0.445, 23.182], [5.709, 4.28, 22.696], [0.457, 1.879, 24.709], [5.672, 0.522, 19.183], [0.342, 0.163, 17.459], [7.558, 2.952, 20.944], [9.202, 8.273, 24.275], [9.243, 9.39, 20.525], [3.949, 9.563, 24.65], [7.453, 7.121, 24.703], [6.242, 3.164, 18.86], [0.422, 0.17, 20.968], [2.272, 5.434, 19.07], [0.505, 5.455, 21.026], [7.453, 5.69, 23.176], [7.468, 1.571, 19.477], [7.49, 0.241, 21.103], [2.364, 7.405, 14.058], [5.696, 9.544, 20.595], [9.174, 2.575, 18.868], [3.887, 6.708, 18.593], [3.95, 7.123, 24.702], [3.953, 4.318, 24.648], [2.225, 3.983, 20.572], [2.045, 9.582, 20.574], [0.449, 9.564, 24.647], [3.952, 5.692, 23.176], [7.598, 6.722, 19.208], [7.3, 5.552, 20.982], [7.457, 1.876, 24.717], [3.954, 0.445, 23.188], [0.455, 4.319, 24.644], [2.006, 4.437, 16.982], [5.707, 9.531, 22.698], [2.204, 6.811, 22.878], [5.708, 3.027, 24.283], [2.206, 1.559, 22.894], [4.764, 8.053, 19.746], [5.703, 6.805, 22.886], [9.489, 8.013, 18.797], [2.201, 9.535, 22.692], [9.206, 4.284, 22.693], [2.206, 3.03, 24.278], [5.706, 1.556, 22.901], [5.664, 3.887, 17.105], [9.194, 5.475, 19.201], [9.204, 1.559, 22.896], [7.455, 0.442, 23.189], [0.413, 8.166, 20.846], [5.775, 5.673, 18.825], [2.332, 2.911, 15.502], [2.202, 8.275, 24.272], [0.563, 2.95, 20.815], [5.74, 4.279, 20.555], [0.452, 5.694, 23.171], [7.458, 4.317, 24.651], [9.197, 9.534, 22.696], [9.369, 3.915, 20.581], [0.487, 6.681, 19.401], [0.454, 7.123, 24.698], [2.492, 9.972, 15.396], [0.767, 3.03, 14.544], [7.494, 7.56, 17.228], [8.574, 10.45, 18.886], [1.792, 5.782, 13.166], [1.462, 9.975, 12.715], [8.357, 1.952, 15.463], [2.725, 0.192, 18.889], [0.183, 8.507, 15.633], [10.228, 6.454, 15.548], [9.159, 9.358, 17.166], [0.067, 1.942, 17.821], [6.925, 9.957, 14.395], [2.085, 8.059, 19.032], [3.901, 10.41, 21.147], [5.924, 2.218, 12.439], [4.311, 2.199, 17.161], [6.151, 7.933, 14.932], [6.356, 5.465, 16.067], [3.633, 7.886, 16.97], [0.68, 5.983, 17.278], [4.962, 10.353, 14.821], [4.114, 8.377, 15.014], [10.033, 2.602, 15.959], [1.481, 3.047, 18.254], [0.979, 4.945, 14.763], [1.32, 9.027, 14.239], [2.054, 9.412, 17.363], [3.641, 1.318, 15.349], [4.066, 1.474, 18.895]]}, "structure_after_r2SCAN": {"cell_angstrom": [10.5, 10.5, 30.0], "elements": "O O Si O Si O O O O O Si Si O O O O O O O Si O O Si O O O O O Si O O O O Si O Si O Si O O Si O O O Si O O O Si O Si Si Si Si Si O O O O O O O O O Si Si Si Si O Si O Si O O O Hf O O O O O O O Hf Hf O O O O O Hf Hf O O O O O O Hf Hf O O Hf O Hf O O Hf Hf O Hf Hf O O Hf O Hf O O Hf O O O O O O Hf O Hf O O Hf O O O Hf O Hf Hf O O Hf Hf O O Ga O O Ga O Ga O O In In Ga In O O O O O O O O O In O O O Ga In In Ga", "tags": "111011001000011111000100110010101011101010011011010000000011000001111111212212121112222111212211112111111221122112221222212122221122111211222112111111111111111111111111111111", "positions_angstrom": [[2.077, 4.028, 12.297], [10.385, 4.696, 9.741], [1.229, 0.67, 9.333], [2.556, 7.418, 8.753], [1.793, 0.98, 12.252], [8.188, 1.584, 13.558], [2.048, 0.667, 7.926], [3.734, 3.728, 5.992], [1.305, 9.631, 9.819], [0.396, 8.59, 7.708], [4.088, 7.032, 8.402], [5.14, 9.681, 6.873], [4.251, 5.845, 7.315], [3.339, 1.48, 12.789], [4.084, 3.077, 10.815], [7.864, 4.0, 12.425], [0.223, 7.287, 9.894], [2.367, 4.753, 9.586], [7.866, 5.01, 7.603], [4.957, 4.532, 6.676], [5.914, 10.472, 8.075], [8.224, 10.44, 9.371], [1.022, 4.642, 8.566], [4.654, 8.32, 7.612], [8.329, 1.951, 10.936], [6.232, 8.818, 10.077], [7.579, 8.41, 7.904], [7.849, 2.363, 8.342], [7.598, 2.401, 12.308], [9.134, 9.117, 5.831], [0.671, 1.788, 13.06], [1.551, 3.405, 7.654], [7.032, 4.299, 9.966], [1.189, 8.236, 9.056], [8.489, 6.316, 14.496], [10.201, 6.037, 10.745], [4.746, 8.191, 11.991], [7.139, 3.821, 8.422], [0.407, 6.149, 12.177], [9.204, 5.132, 5.46], [3.004, 4.288, 11.008], [6.347, 9.361, 5.798], [3.873, 10.435, 6.2], [3.617, 5.744, 11.689], [5.672, 9.484, 11.43], [7.524, 7.031, 5.717], [6.204, 5.964, 11.881], [1.863, 1.388, 10.659], [2.306, 0.413, 6.342], [4.772, 0.3, 11.019], [7.704, 5.474, 6.054], [7.001, 9.549, 8.898], [0.225, 5.644, 5.848], [2.143, 3.384, 6.112], [7.676, 8.526, 6.278], [5.615, 3.677, 7.893], [6.231, 4.824, 5.648], [2.024, 1.841, 5.608], [4.911, 6.637, 9.708], [10.282, 1.394, 9.122], [0.423, 7.21, 5.392], [0.58, 5.734, 7.441], [1.295, 9.807, 5.676], [1.266, 4.502, 5.283], [0.193, 8.676, 6.116], [4.902, 6.691, 11.313], [7.451, 5.102, 11.309], [8.69, 1.469, 9.446], [8.614, 6.148, 10.981], [4.559, 1.774, 11.69], [6.951, 9.826, 12.278], [7.236, 6.755, 15.422], [9.49, 6.659, 22.552], [4.156, 2.748, 19.828], [7.74, 9.411, 24.325], [5.993, 8.122, 23.945], [4.297, 5.219, 20.689], [2.494, 4.139, 22.362], [7.796, 8.131, 20.193], [4.244, 1.729, 24.384], [8.355, 0.153, 15.754], [7.299, 2.976, 15.9], [4.023, 4.97, 16.8], [9.496, 2.88, 23.95], [0.742, 0.295, 22.851], [5.998, 4.13, 22.365], [0.746, 1.729, 24.378], [5.973, 0.377, 18.843], [0.671, 0.071, 17.159], [7.838, 2.831, 20.624], [9.491, 8.123, 23.944], [9.537, 9.291, 20.213], [4.237, 9.413, 24.319], [7.741, 6.971, 24.372], [6.457, 2.994, 18.552], [0.712, 0.082, 20.646], [2.513, 5.371, 18.756], [0.775, 5.336, 20.698], [7.742, 5.54, 22.845], [7.745, 1.472, 19.156], [7.763, 0.12, 20.769], [2.562, 7.374, 13.857], [6.027, 9.399, 20.256], [9.439, 2.499, 18.533], [4.18, 6.6, 18.23], [4.239, 6.973, 24.371], [4.242, 4.168, 24.317], [2.477, 3.87, 20.224], [2.33, 9.506, 20.272], [0.738, 9.414, 24.316], [4.24, 5.542, 22.845], [7.837, 6.627, 18.9], [7.558, 5.426, 20.635], [7.746, 1.727, 24.386], [4.242, 0.295, 22.857], [0.744, 4.17, 24.313], [2.173, 4.418, 16.693], [5.996, 9.381, 22.367], [2.493, 6.661, 22.547], [5.996, 2.877, 23.952], [2.495, 1.409, 22.563], [5.317, 7.876, 19.243], [5.992, 6.655, 22.555], [9.775, 7.95, 18.484], [2.489, 9.385, 22.361], [9.494, 4.134, 22.362], [2.495, 2.881, 23.948], [5.995, 1.406, 22.57], [5.88, 3.898, 16.825], [9.457, 5.411, 18.891], [9.493, 1.409, 22.566], [7.744, 0.292, 22.858], [0.713, 8.075, 20.534], [6.064, 5.465, 18.431], [2.569, 2.892, 15.232], [2.491, 8.125, 23.941], [0.82, 2.842, 20.493], [6.004, 4.133, 20.232], [0.741, 5.544, 22.84], [7.746, 4.167, 24.32], [9.486, 9.384, 22.365], [9.636, 3.821, 20.252], [0.762, 6.608, 19.105], [0.742, 6.974, 24.367], [2.679, 9.882, 15.135], [1.01, 3.036, 14.277], [7.853, 7.334, 16.861], [8.887, 10.368, 18.59], [1.938, 5.769, 13.066], [1.585, 9.913, 12.528], [8.637, 1.974, 15.318], [3.038, 0.157, 18.599], [0.143, 8.433, 15.209], [10.257, 6.369, 15.358], [9.462, 9.308, 16.866], [0.372, 1.846, 17.558], [7.152, 10.058, 14.239], [2.46, 7.969, 18.776], [4.219, 10.203, 20.813], [5.965, 2.194, 12.352], [4.625, 2.133, 16.834], [6.46, 8.014, 14.68], [6.225, 5.555, 15.668], [3.928, 7.836, 16.642], [0.905, 6.031, 16.997], [5.139, 10.352, 14.499], [4.377, 8.348, 14.675], [10.336, 2.554, 15.74], [1.75, 2.995, 17.983], [1.157, 4.916, 14.64], [1.467, 8.936, 14.033], [2.414, 9.348, 17.127], [3.806, 1.26, 15.104], [4.417, 1.402, 18.565]]}, "run_times": ["melt and quench of 2 cells with the learned potential PET-MAD, 64 runs (174 atoms): 2,272 to 5,808 s each on 4 vCPUs (AMD EPYC, Intel Xeon).", "r²SCAN relaxation, 127 runs (174 atoms): 98 to 1,355 s each on 16 vCPUs (AMD EPYC, Intel Xeon).", "HSE06 single point, 4 runs (174 atoms): 565 to 763 s each on 16 vCPUs (AMD EPYC)."]}